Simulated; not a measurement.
{"material": "monolayer BiOBr on In(001)", "family": "contacts to monolayer semiconductors", "design": {"channel": "BiOBr", "contact": "In", "face": "(001)"}, "system": "monolayer BiOBr on In(001)", "channel": "BiOBr", "contact": "In", "contact_structure": "body-centred tetragonal", "contact_face": "(001)", "method": "One unstrained sheet on a slab of the contact, relaxed in r²SCAN+rVV10 by our DFT code, with 0.1 eV of Gaussian smearing, from a structure that the learned potential PET-MAD had chosen and relaxed. The Fermi level and the electrostatic potential are from r²SCAN+rVV10 single points in our DFT code. The work of separation is from r²SCAN+rVV10 single points on the whole and its two parts, in our DFT code. The free sheet's HSE06 band edges, from our DFT code, with spin–orbit shifts from HSE06 runs with and without the coupling in our DFT code, are placed by the electrostatic potential at the sheet's innermost atoms. The values are the cells' weighted mean. The check against measurements used spin–orbit shifts from r²SCAN+rVV10 in VASP, and wasn't repeated with the shifts that are used here.", "check_against_measurements": {"summary": "Against published spectra of 18 monolayers on clean conductors (such as those of Bruix et al.), hole barriers were 0.20 eV off (root mean square, and 0.64 at worst), and the change from one channel to another 0.13 eV off, while three monolayer transistors' electron barriers (Xing et al. and Liu et al.) were 0.16 to 0.63 eV under the calculated ones. The change from one contact to another is much less sure: in those spectra it was 0.23 eV off, no better than predicting no change (0.20), and in devices, mostly of thicker flakes that were calculated as one sheet, it was 0.34 eV off against 0.42, a gain that rests on one laboratory's series, with only 5 of 14 large calculated changes measured at half their size or more. One more measured contact gave no result, as its relaxation didn't settle. A later comparison, with one spectrum each of MoSSe, WSSe, PtTe₂, phosphorene, arsenene and PbI₂ (such as that of Sakano et al.), was worse: their hole barriers were 0.38 eV off (0.73 for phosphorene), and a change of channel 0.41 eV, against 0.73 for predicting none. Beyond those, only the dichalcogenides of Mo and W, PtSe₂, InSe and GaSe were compared. The other properties, the metallic compounds and most of the other contacts weren't.", "properties": {"electron barrier": {"bar": "missed, with an error of 0.23 eV in a change of contact in spectra, against 0.20 for predicting no change, though it met the bar in devices and, over all the spectra, for a change of channel", "least_change_taken_as_resolved": "0.45 eV"}, "hole barrier": {"bar": "missed, with an error of 0.23 eV in a change of contact in spectra, against 0.20 for predicting no change, though it met the bar in devices and, over all the spectra, for a change of channel", "least_change_taken_as_resolved": "0.45 eV"}}, "failed": {"a barrier's change between two contacts, against spectra": "an error in a change of 0.23 eV, against a bar of 0.40 and 0.20 for predicting no change, though it beat that against devices"}}, "limits": "This is an ideal, clean and static contact to an undoped sheet, unlike a metal that is evaporated straight onto one. The free sheet's edges are moved rigidly, which leaves out the contact's screening of the gap and the mixing of their states. Barriers read from transistors can be far lower. Only pure Fe, Co and Ni have spin, and no charge density wave is looked for, though a contact's free top layer can relax into one. The sheet can shift one thin slab's work function by up to about 0.3 eV.", "caution": "Some of these results are doubtful; see the notes after them.", "definitions": "The electron barrier is the sheet's conduction edge less the Fermi level, and the hole barrier the Fermi level less its valence edge. The spacing is between the two facing planes of atoms. The work of separation parts the two without letting either relax.", "free_sheet": {"structure": "matlockite type", "lattice_A": [3.898, 3.898], "ionisation_energy_eV": 7.879, "electron_affinity_eV": 4.886}, "values": {"electron_barrier_eV": -0.456, "hole_barrier_eV": 3.449, "work_function_of_slab_underside_eV": 4.077, "vacuum_level_change_on_adding_sheet_eV": 0.392, "rigid_work_of_separation_J_per_m2": 0.266, "spacing_between_outer_planes_A": 3.4}, "cells": [{"contact_thickness": "4 planes", "contact_strains": [0.0105, 0.0105], "area_A2": 136.78, "weight": 0.5, "values": {"electron_barrier_eV": -0.458, "hole_barrier_eV": 3.452, "work_function_of_slab_underside_eV": 4.069, "vacuum_level_change_on_adding_sheet_eV": 0.4, "rigid_work_of_separation_J_per_m2": 0.263, "spacing_between_outer_planes_A": 3.409}, "largest_force_eV_per_A": 0.026, "structure_from_learned_potential": {"cell_A": [[11.695, 0.0, 0.0], [0.0, 11.695, 0.0], [0.0, 0.0, 30.311]], "symbols": ["Bi", "Br", "Bi", "O", "O", "Br", "Bi", "Br", "Bi", "O", "O", "Br", "Bi", "Br", "Bi", "O", "O", "Br", "Bi", "Br", "Bi", "O", "O", "Br", "Bi", "Br", "Bi", "O", "O", "Br", "Bi", "Br", "Bi", "O", "O", "Br", "Bi", "Br", "Bi", "O", "O", "Br", "Bi", "Br", "Bi", "O", "O", "Br", "Bi", "Br", "Bi", "O", "O", "Br", "In", "In", "In", "In", "In", "In", "In", "In", "In", "In", "In", "In", "In", "In", "In", "In", "In", "In", "In", "In", "In", "In", "In", "In", "In", "In", "In", "In", "In", "In", "In", "In", "In", "In", "In", "In", "In", "In", "In", "In", "In", "In", "In", "In", "In", "In", "In", "In", "In", "In", "In", "In"], "positions_A": [[8.535, 2.055, 21.715], [10.484, 4.004, 23.308], [10.487, 4.005, 19.223], [8.535, 4.005, 20.443], [10.486, 2.054, 20.442], [8.53, 2.056, 17.551], [8.534, 5.956, 21.715], [10.484, 7.902, 23.31], [10.485, 7.908, 19.219], [8.535, 7.905, 20.439], [10.486, 5.955, 20.441], [8.539, 5.952, 17.55], [8.534, 9.853, 21.716], [10.484, 11.8, 23.31], [10.488, 11.799, 19.219], [8.535, 11.8, 20.44], [10.486, 9.852, 20.443], [8.535, 9.851, 17.527], [12.433, 2.056, 21.719], [14.383, 4.004, 23.31], [14.38, 4.004, 19.225], [12.434, 4.004, 20.445], [14.382, 2.055, 20.443], [12.425, 2.051, 17.534], [12.432, 5.956, 21.719], [14.383, 7.902, 23.311], [14.38, 7.905, 19.225], [12.434, 7.904, 20.444], [14.383, 5.954, 20.443], [12.44, 5.946, 17.533], [12.433, 9.853, 21.72], [14.382, 11.8, 23.311], [14.383, 11.799, 19.225], [12.434, 11.8, 20.444], [14.383, 9.853, 20.446], [12.436, 9.847, 17.526], [16.332, 2.055, 21.719], [18.281, 4.004, 23.308], [18.276, 4.004, 19.224], [16.331, 4.005, 20.445], [18.28, 2.054, 20.442], [16.325, 2.065, 17.536], [16.331, 5.955, 21.719], [18.282, 7.903, 23.31], [18.274, 7.905, 19.219], [16.332, 7.904, 20.444], [18.28, 5.956, 20.442], [16.34, 5.958, 17.535], [16.332, 9.853, 21.72], [18.281, 11.8, 23.31], [18.278, 11.796, 19.22], [16.332, 11.801, 20.444], [18.28, 9.853, 20.443], [16.329, 9.856, 17.526], [0.923, 7.191, 14.375], [2.704, 9.891, 14.381], [-0.025, -0.011, 14.386], [1.817, 2.707, 14.384], [3.601, 5.381, 14.379], [5.438, 8.095, 14.387], [7.186, 10.823, 14.383], [4.49, 0.894, 14.375], [6.322, 3.616, 14.357], [8.103, 6.304, 14.371], [9.921, 8.956, 14.388], [9.006, 1.781, 14.368], [10.787, 4.464, 14.361], [0.45, 9.446, 11.871], [2.249, 0.45, 11.871], [11.246, 2.249, 11.871], [1.35, 4.948, 11.871], [3.149, 7.647, 11.871], [4.948, 10.346, 11.871], [6.747, 1.35, 11.871], [4.048, 3.149, 11.871], [5.848, 5.848, 11.871], [7.647, 8.547, 11.871], [9.446, 11.246, 11.871], [8.547, 4.048, 11.871], [10.346, 6.747, 11.871], [0.0, 0.0, 9.457], [1.799, 2.699, 9.457], [10.796, 4.498, 9.457], [0.9, 7.197, 9.457], [2.699, 9.896, 9.457], [4.498, 0.9, 9.457], [6.298, 3.599, 9.457], [3.599, 5.398, 9.457], [5.398, 8.097, 9.457], [7.197, 10.796, 9.457], [8.996, 1.799, 9.457], [8.097, 6.298, 9.457], [9.896, 8.996, 9.457], [11.246, 2.249, 7.0], [1.35, 4.948, 7.0], [10.346, 6.747, 7.0], [0.45, 9.446, 7.0], [2.249, 0.45, 7.0], [4.048, 3.149, 7.0], [5.848, 5.848, 7.0], [3.149, 7.647, 7.0], [4.948, 10.346, 7.0], [6.747, 1.35, 7.0], [8.547, 4.048, 7.0], [7.647, 8.547, 7.0], [9.446, 11.246, 7.0]]}, "structure_after_dft": {"cell_A": [[11.695, 0.0, 0.0], [0.0, 11.695, 0.0], [0.0, 0.0, 30.311]], "symbols": ["Bi", "Br", "Bi", "O", "O", "Br", "Bi", "Br", "Bi", "O", "O", "Br", "Bi", "Br", "Bi", "O", "O", "Br", "Bi", "Br", "Bi", "O", "O", "Br", "Bi", "Br", "Bi", "O", "O", "Br", "Bi", "Br", "Bi", "O", "O", "Br", "Bi", "Br", "Bi", "O", "O", "Br", "Bi", "Br", "Bi", "O", "O", "Br", "Bi", "Br", "Bi", "O", "O", "Br", "In", "In", "In", "In", "In", "In", "In", "In", "In", "In", "In", "In", "In", "In", "In", "In", "In", "In", "In", "In", "In", "In", "In", "In", "In", "In", "In", "In", "In", "In", "In", "In", "In", "In", "In", "In", "In", "In", "In", "In", "In", "In", "In", "In", "In", "In", "In", "In", "In", "In", "In", "In"], "positions_A": [[8.534, 2.052, 21.76], [10.484, 4.0, 23.347], [10.486, 4.0, 19.264], [8.535, 4.001, 20.506], [10.484, 2.05, 20.505], [8.529, 2.054, 17.66], [8.535, 5.951, 21.76], [10.485, 7.899, 23.347], [10.486, 7.901, 19.262], [8.535, 7.901, 20.504], [10.486, 5.95, 20.505], [8.54, 5.947, 17.66], [8.535, 9.849, 21.761], [10.484, 11.796, 23.347], [10.485, 11.796, 19.263], [8.534, 11.797, 20.504], [10.485, 9.848, 20.504], [8.534, 9.848, 17.647], [12.434, 2.051, 21.761], [14.382, 4.001, 23.347], [14.382, 4.002, 19.264], [12.434, 4.0, 20.506], [14.381, 2.05, 20.503], [12.425, 2.049, 17.649], [12.434, 5.951, 21.761], [14.382, 7.9, 23.348], [14.382, 7.901, 19.26], [12.435, 7.9, 20.503], [14.383, 5.952, 20.503], [12.437, 5.942, 17.649], [12.434, 9.849, 21.761], [14.381, 11.796, 23.348], [14.382, 11.796, 19.26], [12.433, 11.796, 20.503], [14.382, 9.849, 20.502], [12.431, 9.843, 17.64], [16.331, 2.052, 21.76], [18.279, 4.001, 23.347], [18.279, 4.001, 19.265], [16.33, 4.002, 20.506], [18.279, 2.051, 20.505], [16.328, 2.061, 17.651], [16.331, 5.952, 21.761], [18.28, 7.9, 23.347], [18.28, 7.902, 19.263], [16.331, 7.902, 20.503], [18.281, 5.952, 20.505], [16.34, 5.954, 17.651], [16.331, 9.849, 21.761], [18.279, 11.797, 23.347], [18.279, 11.796, 19.263], [16.329, 11.798, 20.503], [18.28, 9.849, 20.505], [16.334, 9.856, 17.641], [0.913, 7.198, 14.241], [2.697, 9.9, 14.238], [-0.02, 0.0, 14.253], [1.811, 2.704, 14.232], [3.588, 5.397, 14.247], [5.414, 8.097, 14.247], [7.182, 10.819, 14.24], [4.486, 0.898, 14.245], [6.305, 3.614, 14.245], [8.095, 6.311, 14.232], [9.91, 8.974, 14.239], [8.998, 1.789, 14.231], [10.786, 4.483, 14.247], [0.45, 9.446, 11.788], [2.249, 0.45, 11.788], [11.246, 2.249, 11.788], [1.35, 4.948, 11.788], [3.149, 7.647, 11.788], [4.948, 10.346, 11.788], [6.747, 1.35, 11.788], [4.048, 3.149, 11.788], [5.848, 5.848, 11.788], [7.647, 8.547, 11.788], [9.446, 11.246, 11.788], [8.547, 4.048, 11.788], [10.346, 6.747, 11.788], [0.0, 0.0, 9.423], [1.799, 2.699, 9.423], [10.796, 4.498, 9.423], [0.9, 7.197, 9.423], [2.699, 9.896, 9.423], [4.498, 0.9, 9.423], [6.298, 3.599, 9.423], [3.599, 5.398, 9.423], [5.398, 8.097, 9.423], [7.197, 10.796, 9.423], [8.996, 1.799, 9.423], [8.097, 6.298, 9.423], [9.896, 8.996, 9.423], [11.246, 2.249, 6.996], [1.35, 4.948, 6.996], [10.346, 6.747, 6.996], [0.45, 9.446, 6.996], [2.249, 0.45, 6.996], [4.048, 3.149, 6.996], [5.848, 5.848, 6.996], [3.149, 7.647, 6.996], [4.948, 10.346, 6.996], [6.747, 1.35, 6.996], [8.547, 4.048, 6.996], [7.647, 8.547, 6.996], [9.446, 11.246, 6.996]]}}, {"contact_thickness": "5 planes", "contact_strains": [0.0105, 0.0105], "area_A2": 136.78, "weight": 0.5, "values": {"electron_barrier_eV": -0.453, "hole_barrier_eV": 3.446, "work_function_of_slab_underside_eV": 4.085, "vacuum_level_change_on_adding_sheet_eV": 0.384, "rigid_work_of_separation_J_per_m2": 0.268, "spacing_between_outer_planes_A": 3.392}, "largest_force_eV_per_A": 0.036, "structure_from_learned_potential": {"cell_A": [[11.695, 0.0, 0.0], [0.0, 11.695, 0.0], [0.0, 0.0, 32.794]], "symbols": ["Bi", "Br", "Bi", "O", "O", "Br", "Bi", "Br", "Bi", "O", "O", "Br", "Bi", "Br", "Bi", "O", "O", "Br", "Bi", "Br", "Bi", "O", "O", "Br", "Bi", "Br", "Bi", "O", "O", "Br", "Bi", "Br", "Bi", "O", "O", "Br", "Bi", "Br", "Bi", "O", "O", "Br", "Bi", "Br", "Bi", "O", "O", "Br", "Bi", "Br", "Bi", "O", "O", "Br", "In", "In", "In", "In", "In", "In", "In", "In", "In", "In", "In", "In", "In", "In", "In", "In", "In", "In", "In", "In", "In", "In", "In", "In", "In", "In", "In", "In", "In", "In", "In", "In", "In", "In", "In", "In", "In", "In", "In", "In", "In", "In", "In", "In", "In", "In", "In", "In", "In", "In", "In", "In", "In", "In", "In", "In", "In", "In", "In", "In", "In", "In", "In", "In", "In"], "positions_A": [[9.513, 10.674, 24.202], [11.463, 12.622, 25.789], [11.457, 12.616, 21.697], [9.513, 12.621, 22.925], [11.461, 10.674, 22.925], [9.508, 10.674, 20.014], [9.515, 14.571, 24.198], [11.464, 16.519, 25.788], [11.454, 16.523, 21.699], [9.514, 16.522, 22.926], [11.46, 14.571, 22.917], [9.507, 14.576, 20.019], [9.513, 18.471, 24.202], [11.463, 20.418, 25.79], [11.459, 20.419, 21.704], [9.514, 20.42, 22.927], [11.462, 18.47, 22.924], [9.518, 18.473, 20.016], [13.412, 10.676, 24.198], [15.36, 12.622, 25.789], [15.364, 12.617, 21.698], [13.411, 12.62, 22.917], [15.362, 10.673, 22.925], [13.41, 10.674, 20.016], [13.411, 14.572, 24.188], [15.36, 16.518, 25.788], [15.363, 16.524, 21.7], [13.411, 16.522, 22.918], [15.362, 14.571, 22.918], [13.409, 14.572, 20.03], [13.411, 18.469, 24.197], [15.36, 20.418, 25.79], [15.362, 20.421, 21.705], [13.412, 20.42, 22.924], [15.363, 18.47, 22.924], [13.417, 18.471, 20.025], [17.31, 10.674, 24.202], [19.259, 12.621, 25.791], [19.26, 12.619, 21.705], [17.31, 12.62, 22.925], [19.26, 10.672, 22.927], [17.308, 10.665, 20.014], [17.308, 14.572, 24.198], [19.26, 16.519, 25.79], [19.258, 16.522, 21.706], [17.31, 16.521, 22.926], [19.259, 14.571, 22.926], [17.306, 14.567, 20.024], [17.309, 18.471, 24.202], [19.26, 20.418, 25.794], [19.259, 20.419, 21.704], [17.312, 20.419, 22.927], [19.26, 18.471, 22.927], [17.317, 18.461, 20.018], [0.909, 7.22, 16.83], [2.711, 9.874, 16.816], [-0.015, 0.047, 16.809], [1.798, 2.695, 16.828], [3.611, 5.354, 16.795], [5.405, 8.076, 16.817], [7.184, 10.793, 16.811], [4.454, 0.891, 16.806], [6.317, 3.597, 16.826], [8.119, 6.284, 16.812], [9.913, 9.016, 16.809], [8.972, 1.8, 16.824], [10.842, 4.52, 16.799], [0.45, 9.446, 14.327], [2.249, 0.45, 14.327], [11.246, 2.249, 14.327], [1.35, 4.948, 14.327], [3.149, 7.647, 14.327], [4.948, 10.346, 14.327], [6.747, 1.35, 14.327], [4.048, 3.149, 14.327], [5.848, 5.848, 14.327], [7.647, 8.547, 14.327], [9.446, 11.246, 14.327], [8.547, 4.048, 14.327], [10.346, 6.747, 14.327], [0.0, 0.0, 11.886], [1.799, 2.699, 11.886], [10.796, 4.498, 11.886], [0.9, 7.197, 11.886], [2.699, 9.896, 11.886], [4.498, 0.9, 11.886], [6.298, 3.599, 11.886], [3.599, 5.398, 11.886], [5.398, 8.097, 11.886], [7.197, 10.796, 11.886], [8.996, 1.799, 11.886], [8.097, 6.298, 11.886], [9.896, 8.996, 11.886], [11.246, 2.249, 9.445], [1.35, 4.948, 9.445], [10.346, 6.747, 9.445], [0.45, 9.446, 9.445], [2.249, 0.45, 9.445], [4.048, 3.149, 9.445], [5.848, 5.848, 9.445], [3.149, 7.647, 9.445], [4.948, 10.346, 9.445], [6.747, 1.35, 9.445], [8.547, 4.048, 9.445], [7.647, 8.547, 9.445], [9.446, 11.246, 9.445], [10.796, 4.498, 7.0], [0.9, 7.197, 7.0], [9.896, 8.996, 7.0], [0.0, 11.695, 7.0], [1.799, 2.699, 7.0], [3.599, 5.398, 7.0], [5.398, 8.097, 7.0], [2.699, 9.896, 7.0], [4.498, 0.9, 7.0], [6.298, 3.599, 7.0], [8.097, 6.298, 7.0], [7.197, 10.796, 7.0], [8.996, 1.799, 7.0]]}, "structure_after_dft": {"cell_A": [[11.695, 0.0, 0.0], [0.0, 11.695, 0.0], [0.0, 0.0, 32.794]], "symbols": ["Bi", "Br", "Bi", "O", "O", "Br", "Bi", "Br", "Bi", "O", "O", "Br", "Bi", "Br", "Bi", "O", "O", "Br", "Bi", "Br", "Bi", "O", "O", "Br", "Bi", "Br", "Bi", "O", "O", "Br", "Bi", "Br", "Bi", "O", "O", "Br", "Bi", "Br", "Bi", "O", "O", "Br", "Bi", "Br", "Bi", "O", "O", "Br", "Bi", "Br", "Bi", "O", "O", "Br", "In", "In", "In", "In", "In", "In", "In", "In", "In", "In", "In", "In", "In", "In", "In", "In", "In", "In", "In", "In", "In", "In", "In", "In", "In", "In", "In", "In", "In", "In", "In", "In", "In", "In", "In", "In", "In", "In", "In", "In", "In", "In", "In", "In", "In", "In", "In", "In", "In", "In", "In", "In", "In", "In", "In", "In", "In", "In", "In", "In", "In", "In", "In", "In", "In"], "positions_A": [[9.511, 10.674, 24.193], [11.46, 12.624, 25.777], [11.46, 12.62, 21.695], [9.51, 12.623, 22.936], [11.46, 10.675, 22.937], [9.508, 10.684, 20.075], [9.512, 14.573, 24.192], [11.461, 16.524, 25.777], [11.459, 16.524, 21.696], [9.512, 16.524, 22.937], [11.46, 14.574, 22.936], [9.511, 14.58, 20.085], [9.512, 18.473, 24.192], [11.46, 20.422, 25.778], [11.46, 20.422, 21.693], [9.512, 20.422, 22.934], [11.462, 18.474, 22.936], [9.523, 18.476, 20.078], [13.41, 10.674, 24.194], [15.36, 12.623, 25.777], [15.361, 12.62, 21.696], [13.41, 12.623, 22.937], [15.36, 10.673, 22.938], [13.405, 10.679, 20.083], [13.41, 14.573, 24.192], [15.361, 16.522, 25.777], [15.362, 16.524, 21.697], [13.411, 16.524, 22.937], [15.361, 14.572, 22.937], [13.409, 14.576, 20.098], [13.411, 18.472, 24.193], [15.361, 20.42, 25.778], [15.362, 20.422, 21.697], [13.41, 20.422, 22.936], [15.362, 18.472, 22.938], [13.419, 18.472, 20.089], [17.311, 10.674, 24.194], [19.258, 12.623, 25.778], [19.259, 12.622, 21.692], [17.309, 12.621, 22.936], [19.258, 10.674, 22.934], [17.301, 10.668, 20.077], [17.31, 14.572, 24.192], [19.259, 16.523, 25.777], [19.259, 16.524, 21.693], [17.311, 16.522, 22.937], [19.258, 14.573, 22.934], [17.304, 14.566, 20.087], [17.311, 18.472, 24.193], [19.259, 20.421, 25.778], [19.259, 20.422, 21.691], [17.311, 20.42, 22.935], [19.26, 18.473, 22.934], [17.314, 18.462, 20.08], [0.895, 7.204, 16.697], [2.704, 9.879, 16.66], [-0.011, 0.017, 16.708], [1.8, 2.692, 16.679], [3.603, 5.384, 16.695], [5.403, 8.102, 16.694], [7.198, 10.798, 16.696], [4.484, 0.899, 16.701], [6.313, 3.609, 16.683], [8.098, 6.294, 16.697], [9.904, 8.996, 16.689], [8.981, 1.794, 16.691], [10.812, 4.504, 16.694], [0.45, 9.446, 14.294], [2.249, 0.45, 14.294], [11.246, 2.249, 14.294], [1.35, 4.948, 14.294], [3.149, 7.647, 14.294], [4.948, 10.346, 14.294], [6.747, 1.35, 14.294], [4.048, 3.149, 14.294], [5.848, 5.848, 14.294], [7.647, 8.547, 14.294], [9.446, 11.246, 14.294], [8.547, 4.048, 14.294], [10.346, 6.747, 14.294], [0.0, 0.0, 11.877], [1.799, 2.699, 11.877], [10.796, 4.498, 11.877], [0.9, 7.197, 11.877], [2.699, 9.896, 11.877], [4.498, 0.9, 11.877], [6.298, 3.599, 11.877], [3.599, 5.398, 11.877], [5.398, 8.097, 11.877], [7.197, 10.796, 11.877], [8.996, 1.799, 11.877], [8.097, 6.298, 11.877], [9.896, 8.996, 11.877], [11.246, 2.249, 9.468], [1.35, 4.948, 9.468], [10.346, 6.747, 9.468], [0.45, 9.446, 9.468], [2.249, 0.45, 9.468], [4.048, 3.149, 9.468], [5.848, 5.848, 9.468], [3.149, 7.647, 9.468], [4.948, 10.346, 9.468], [6.747, 1.35, 9.468], [8.547, 4.048, 9.468], [7.647, 8.547, 9.468], [9.446, 11.246, 9.468], [10.796, 4.498, 7.086], [0.9, 7.197, 7.086], [9.896, 8.996, 7.086], [0.0, 11.695, 7.086], [1.799, 2.699, 7.086], [3.599, 5.398, 7.086], [5.398, 8.097, 7.086], [2.699, 9.896, 7.086], [4.498, 0.9, 7.086], [6.298, 3.599, 7.086], [8.097, 6.298, 7.086], [7.197, 10.796, 7.086], [8.996, 1.799, 7.086]]}}], "notes_on_the_results": {"notes": ["in the slab's own method the sheet's conduction edge lies at −0.28 eV from the Fermi level, so with 0.1 eV of smearing electrons enter that band and hold the Fermi level there; the electron barrier uses HSE06's edge with its spin–orbit shift, which lies at −0.18 eV from that one", "a negative electron barrier means that there is none, and its size is overstated, by up to 0.18 eV, since in the slab's own method, which has no spin–orbit coupling, that band begins to fill so much later"]}, "run_times": ["starting structure from the learned potential PET-MAD, 2 runs (106 to 119 atoms): 32 to 35 s each on 16 vCPUs (AMD EPYC).", "r²SCAN+rVV10 relaxation in our DFT code, 2 runs (106 to 119 atoms): 292 to 743 s each on 60 vCPUs (AMD EPYC).", "r²SCAN+rVV10 single point in our DFT code, 2 runs (106 to 119 atoms): 190 to 272 s each on 60 vCPUs (AMD EPYC).", "r²SCAN+rVV10 single points on the whole and its two parts in our DFT code, 2 runs (106 to 119 atoms): 149 to 180 s each on 60 vCPUs (AMD EPYC).", "HSE06 run on the free sheet of BiOBr for its spin–orbit shifts, without the coupling, started from r²SCAN, in our DFT code (6 atoms): 557 s on 16 vCPUs (Intel Xeon).", "HSE06 run on the free sheet of BiOBr for its spin–orbit shifts, with the coupling, started from r²SCAN, in our DFT code (6 atoms): 3,389 s on 16 vCPUs (Intel Xeon)."]}